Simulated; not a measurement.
{"formula": "Ni2CuSn", "space_group": "Pmmn", "property": "orbital make-up of the electronic states", "method": {"name": "r²SCAN, with Löwdin's projections of the states", "program": "our DFT code", "known_error": "In our tests on 61 crystals, our DFT code and VASP agreed within 0.05 eV on a centre and 1 point on a share nine times in ten, but another choice of orbitals often changes a share by 10 to 60% of itself, and typically moves a centre by 0.1 eV, or by 0.3 for an early metal's d and 0.7 for a metal's p."}, "notes": ["Our DFT code projects the states on free atoms' orbitals, made orthogonal by Löwdin's method, and our own script averages over energy, so counts and shares are approximate.", "A shell's centre is the mean energy of the middle 80% of its filled states, over all its element's atoms, and its marks are the means around their 10% and 90% points. Its count includes its share of the bonds, so a formally empty shell has one too.", "Energies are from the Fermi level, and states are counted down to −12 eV, or −17 for Sn 5s and Sn 5p. A shell may have gaps between its marks, so its centre is a mean and needn't be a level. Weight in a distant band can pull a mark far out, and the centre too.", "Densities of states are of both spins, and are converged to about 5%, except beside narrow peaks and in dips. Those at the Fermi level are averaged over about 0.1 eV, so beside a steep edge they take in its tail.", "The rest of the states lies in shells that aren't named, such as most elements' outer s, or in no orbital, as between the atoms. Most metals' empty p shells aren't projected on, so their neighbours' counts and shares take in part of that weight.", "These states are calculated without spin–orbit coupling, which would split Sn 5p."], "values": {"filled_shells": {"Ni 3d": {"electrons_per_atom": 9.0, "centre_eV": -1.86, "lower_mark_eV": -3.7, "upper_mark_eV": -0.9}, "Cu 3d": {"electrons_per_atom": 9.7, "centre_eV": -3.23, "lower_mark_eV": -4.4, "upper_mark_eV": -1.7}, "Sn 5s": {"electrons_per_atom": 1.4, "centre_eV": -8.77, "lower_mark_eV": -10.7, "upper_mark_eV": -3.9}, "Sn 5p": {"electrons_per_atom": 3.2, "centre_eV": -4.41, "lower_mark_eV": -6.9, "upper_mark_eV": -1.4}}, "states_at_the_fermi_level_per_eV_per_atom": 0.51, "mean_states_per_eV_per_atom_in_ranges_from_the_fermi_level": {"−1.5 to 0 eV": 1.42, "−0.3 to 0 eV": 0.47, "0 to 0.3 eV": 0.49, "0 to 1.5 eV": 0.36}, "shares_at_the_fermi_level_percent": {"Ni 3d": 62, "Sn 5p": 19, "Cu 3d": 6, "Sn 5s": 3, "the rest": 11}, "states_at_the_fermi_level_per_eV_per_atom_of_its_element": {"Ni 3d": 0.63, "Cu 3d": 0.12, "Sn 5s": 0.053, "Sn 5p": 0.38}}, "structure": {"origin_choice": 2, "cell": {"a": 4.291, "b": 5.427, "c": 4.438}, "sites": [["Ni", "4e", 0.25, 0.5004, 0.1896], ["Cu", "2a", 0.25, 0.25, 0.7088], ["Sn", "2b", 0.25, 0.75, 0.6937]], "relaxed_in": "r²SCAN", "starting_structure": "a calculated one from the Alexandria database"}, "ground_state": {"method": "r²SCAN", "program": "our DFT code", "energy_above_hull_meV_per_atom": 32, "magnetic_order": "none"}, "notes_on_the_results": {"notes": ["Within 1.5 eV of the Fermi level the density of states, per eV and atom and averaged over about 0.1 eV, is highest (3.41) at −1.10 eV. It stays above half of that from −2.33 to −0.93 eV, which reaches beyond those 1.5 eV. Within 1.5 eV of the Fermi level it is lowest (0.24) at the upper end of that range."]}, "run_times": {"this_property": ["Our DFT code, r²SCAN single point with density of states (8 atoms, 448 k-points, 2,700-point k-mesh for the density of states): 21 s on 16 vCPUs (AMD EPYC)."]}}